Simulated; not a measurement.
{"formula": "PbNi2F9", "space_group": "C2", "property": "relaxed structure and formation energy", "method": {"name": "r²SCAN+U (U = 2.4 eV on Ni)", "program": "dft", "known_error": "On oxides and halides with a U in our tests, it missed measured formation enthalpies by 0.03 eV per atom and volumes by 1% on average. Its competing phases and elements may have used any of our builds. Put on one zero, their energies agreed within 0.13 meV per atom in nine of ten, but about one magnetic run in fifty ended in another state."}, "notes": ["A learned potential took the relaxation's first steps, and DFT finished it. No distortion of lower symmetry was looked for, except any that an order of spins or orbitals brings, so the crystal may be unstable against one.", "The values with spin–orbit coupling rest on a further run, with no atom moved and the spins started along c. All the others leave it out. In our tests on four compounds of Pb, formation energies lay 0.12 eV per atom below measured enthalpies on average without the coupling, and 0.03 below with it.", "The hull is built from a list of measured and predicted phases of these elements, in the same method. Most of those were relaxed by a learned potential and then loosely by DFT, which in a few left the potential's cell as it was.", "The energies of the metals with a U, and of O₂, F₂ and Cl₂, each have a shift that is fitted to measured formation enthalpies.", "In our tests on fluorides of Cr and Co, the method favoured the metal's higher valence by about 0.2 eV per metal atom, which bears on the energy above the hull.", "A label such as Ni1 counts that element's sites, in the structure's order.", "The formation energy is relative to fcc Pb, Ni's fitted energy and F₂'s fitted energy.", "Our list of phases has no other structure of this formula, so none was compared.", "Its gap is called direct or indirect in the zone of the magnetic cell, which is twice as large as the crystal's primitive cell and folds its bands.", "In our tests on five chlorides and bromides, the gap in r²SCAN with a U was up to 1.5 eV too narrow. We have tested no fluoride, whose gap may be several eV too narrow.", "r²SCAN+U can choose the wrong magnetic order, or give one to a crystal that really has none.", "With a U, an order of the d orbitals can distort a crystal far more than it really does."], "caution": "Some of these results are doubtful; see the notes after them.", "values": {"formation_energy_eV_per_atom": -2.016, "energy_above_hull_meV_per_atom": 59, "band_gap_eV": 0.3, "gap_is_direct": false, "least_direct_gap_eV": 0.53, "density_g_per_cm3": 5.45, "volume_Å3_per_atom": 12.57, "magnetic_order": "antiferromagnetic", "kind_of_order_is_decided_in_this_method": true, "net_moment_μB_per_formula_unit": 0.0, "formation_energy_with_spin_orbit_eV_per_atom": -1.992, "band_gap_with_spin_orbit_eV": 0.29, "dimensions_of_bonding": 3, "is_polar": true, "nearest_neighbours_Å": {"Ni–F": 1.8, "Pb–F": 2.07}, "neighbours": {"Pb": "6 F at 2.07 to 2.13 Å [PbF₆ trigonal prism]", "Ni1": "6 F at 1.90 to 2.01 Å [NiF₆ octahedron, angles 84 to 94°]", "Ni2": "6 F at 1.80 to 2.06 Å [NiF₆ octahedron, uneven bonds, angles 84 to 94°]", "F1, F2, F3 and F4": "2 Ni at 1.80 to 1.95 Å (137 to 140° apart)", "F5, F6, F7, F8, F9 and F10": "1 Ni at 1.88 to 2.06 Å and 1 Pb at 2.07 to 2.13 Å (Ni–F–Pb 137 to 141°)"}, "shortest_distances_of_other_pairs_Å": {"Ni–Ni": 3.5, "Pb–Ni": 3.74}, "lowest_mixture_of_other_formulas": [{"formula": "PbNiF6", "space_group": "R-3", "share_of_atoms": 0.667, "formation_energy_eV_per_atom": -2.188, "structure_is_from": "the Materials Project"}, {"formula": "NiF3", "space_group": "R-3", "share_of_atoms": 0.333, "formation_energy_eV_per_atom": -1.849, "structure_is_from": "the Materials Project"}], "energy_above_that_mixture_meV_per_atom": 59}, "structure": {"cell": {"a": 16.638, "b": 4.887, "c": 8.644, "beta": 120.85}, "sites": [["Pb", "4c", 0.2479, 0, 0.2463], ["Ni", "4c", 0.0717, 0.0066, 0.7388], ["Ni", "4c", 0.0738, 0.5092, 0.2403], ["F", "2a", 0, 0.6469, 0], ["F", "2b", 0, 0.1436, 0.5], ["F", "4c", 0.0038, 0.6773, 0.3196], ["F", "4c", 0.0047, 0.202, 0.1864], ["F", "4c", 0.1522, 0.8166, 0.3107], ["F", "4c", 0.1542, 0.8634, 0.9886], ["F", "4c", 0.1552, 0.3381, 0.1749], ["F", "4c", 0.1615, 0.3203, 0.8232], ["F", "4c", 0.1627, 0.8337, 0.6806], ["F", "4c", 0.1662, 0.3597, 0.4935]], "relaxed_in": "r²SCAN+U (U = 2.4 eV on Ni)", "before_relaxation": {"source": "a calculated one, made by putting other elements into a structure from the Materials Project or the Crystallography Open Database and relaxing it with the learned potential PET-OMat", "space_group": "P321", "cell": {"a": 5.241, "c": 7.15}, "sites": [["Pb", "1a", 0, 0, 0], ["Ni", "2d", "1/3", "2/3", 0.3543], ["F", "3f", 0.6057, 0, 0.5], ["F", "6g", 0.0597, 0.343, 0.1826]]}}, "notes_on_the_results": {"notes": ["The crystal's relaxation began in space group P321 with 12 atoms in the primitive cell, and didn't keep that symmetry.", "Through its 6 F, Pb shares corners with 6 Ni. Through its 6 F, each Ni shares corners with 3 Pb and 3 Ni (Ni–F–Ni 137 to 140°).", "Against the structure on which the magnetic orders were first compared, the lowest one's relaxation strains the crystal by up to 1.5% and shifts atoms by up to 0.12 Å.", "Occupations of the d shells' natural orbitals, out of 1 for each spin, with U = 2.4 eV on Ni: Ni1, majority 1.00 × 3, 0.95, 0.94 and minority 1.00, 0.99 × 2, 0.12, 0.11; Ni2, majority 1.00 × 3, 0.99, 0.58 and minority 1.00 × 2, 0.99, 0.23, 0.18.", "The electrons with a U may settle in several states, and this is the lowest that a search found in this cell. The orbitals with a U have less symmetry than the starting structure, and the atoms were free to follow.", "Spin–orbit coupling changes the gap by at most a third, and on average narrows the direct gaps by under a third of the least one, so the bands are taken not to be inverted by it. Its band edges weren't searched for again with spin–orbit coupling, so its gap with that may be too wide."]}, "run_times": {"relaxation_and_ground_state": ["r²SCAN+U single point, 10 runs: from 11 s (12 atoms, 144 k-points, light settings) to 35 s (12 atoms, 64 k-points, spin-polarised) on 4 vCPUs (Intel Xeon), summing to 4.2 min.", "r²SCAN+U single point, 13 runs (spin-polarised): from 11 s (24 atoms, 72 k-points, light settings) to 9.3 min (48 atoms, 288 k-points) on 16 vCPUs, summing to 17 min.", "r²SCAN+U search for the lowest filling of the orbitals, 4 runs (spin-polarised, light settings): from 22 s (12 atoms, 18 k-points) to 3.7 min (48 atoms, 5 k-points) on 4 vCPUs, summing to 6.2 min.", "r²SCAN+U relaxation, 5 runs (spin-polarised): from 33 s (12 atoms, 288 k-points, 6 steps) to 6.7 min (48 atoms, 100 k-points, 12 steps) on 16 vCPUs, summing to 10 min.", "r²SCAN+U single point, 2 runs (spin-polarised, light settings): 75 s (12 atoms, 144 k-points) and 85 s (24 atoms, 72 k-points) on 4 vCPUs (Intel Xeon).", "r²SCAN+U single point with band energies, 3 runs (48 atoms, spin-polarised): from 94 s (25 k-points, bands at 10 k-points) to 15 min (288 k-points, bands at 91 k-points) on 16 vCPUs (Intel Xeon), summing to 24 min.", "r²SCAN+U+SOC single point with band energies (48 atoms, 25 k-points, bands at 10 k-points): 4.5 min on 16 vCPUs (Intel Xeon).", "Together these used 16 vCPU-hours."]}}